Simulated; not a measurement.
{"formula": "LiCuF6", "space_group": "C2/c", "property": "relaxed structure and formation energy", "method": {"name": "r²SCAN", "program": "dft", "known_error": "On oxides and halides in our tests, it missed measured formation enthalpies by 0.07 eV per atom and volumes by 1% on average. Its competing phases and elements may have used any of our builds. Put on one zero, their energies agreed within 0.13 meV per atom in nine of ten, but about one magnetic run in fifty ended in another state."}, "notes": ["The hull is built from a list of measured and predicted phases of these elements, in the same method. Most of those were relaxed by a learned potential and then loosely by DFT, which in a few left the potential's cell as it was.", "In our tests the cohesive energies of 22 transition metals missed by 0.4 eV per atom on average, and a compound carries its elements' errors in proportion.", "A label such as F1 counts that element's sites, in the structure's order.", "The formation energy is relative to bcc Li, fcc Cu and F₂ molecules.", "In our tests on oxides and fluorides of Cu or Ag that is beyond divalent, the gap in r²SCAN was typically 45 to 65% narrower than HSE06's, which may itself be too wide."], "values": {"formation_energy_eV_per_atom": -1.533, "energy_above_hull_meV_per_atom": 122, "cohesive_energy_eV_per_atom": 2.88, "band_gap_eV": 0.92, "gap_is_direct": false, "least_direct_gap_eV": 0.99, "density_g_per_cm3": 3.22, "volume_Å3_per_atom": 11.91, "magnetic_order": "none", "dimensions_of_bonding": 3, "is_polar": false, "nearest_neighbours_Å": {"Cu–F": 1.76, "Li–F": 1.98}, "neighbours": {"Li": "6 F (2 at 1.98, 2 at 2.02 and 2 at 2.43 Å)", "Cu": "6 F at 1.76 Å [CuF₆ octahedron, angles 87 to 93°]", "F1": "1 Cu at 1.76 Å and 1 Li at 2.02 Å", "F2": "1 Cu at 1.76 Å and 1 Li at 1.98 Å", "F3": "1 Cu at 1.76 Å and 1 Li at 2.43 Å"}, "shortest_distances_of_other_pairs_Å": {"Li–Cu": 3.1}, "lowest_mixture_of_other_formulas": [{"formula": "LiCuF4", "space_group": "P2_1/c", "share_of_atoms": 0.75, "formation_energy_eV_per_atom": -2.191, "structure_is_from": "the Materials Project"}, {"formula": "F2", "space_group": "C2/c", "share_of_atoms": 0.25, "formation_energy_eV_per_atom": -0.048, "structure_is_from": "the Materials Project"}], "energy_above_that_mixture_meV_per_atom": 122}, "structure": {"cell": {"a": 7.933, "b": 5.701, "c": 8.429, "beta": 92.08}, "sites": [["Li", "4e", 0, 0.5304, 0.25], ["Cu", "4c", 0.25, 0.25, 0], ["F", "8f", 0.0701, 0.1852, 0.8789], ["F", "8f", 0.127, 0.2577, 0.17], ["F", "8f", 0.2028, 0.4521, 0.4666]], "relaxed_in": "r²SCAN", "before_relaxation": {"source": "a calculated one from the Alexandria database", "space_group": "C2/c", "cell": {"a": 8.241, "b": 5.736, "c": 8.421, "beta": 91.32}, "sites": [["Li", "4e", 0, 0.5169, 0.25], ["Cu", "4c", 0.25, 0.25, 0], ["F", "8f", 0.07, 0.2038, 0.8776], ["F", "8f", 0.1303, 0.2466, 0.177], ["F", "8f", 0.2081, 0.4412, 0.4816]]}}, "notes_on_the_results": {"notes": ["DFT reaches this structure both by itself and after a learned potential has taken the relaxation's first steps. No distortion of lower symmetry was looked for, except any that an order of spins or orbitals brings, so the crystal may be unstable against one.", "Through its 6 F, Li shares edges with 2 Cu, and corners with 2 Cu. Through its 6 F, Cu shares edges with 2 Li, and corners with 2 Li.", "Another structure of this formula, one built by analogy with a form of LiAuF₆, in space group R-3, lies 14 meV per atom below the crystal. That structure has a formation energy of −1.547 eV per atom and 11.0 Å³ per atom, and is listed with 8 atoms in its primitive cell. On its own mesh of k-points, that structure's gap is 1.1 eV in r²SCAN.", "No moments survive from a start with parallel spins.", "The band gap is indirect, from Γ to the zone-boundary point k = (1, 0, 0). The least direct gap lies at the zone-boundary point k = (1, 0, 0). Here k is in the reciprocal axes of the conventional cell."]}, "run_times": {"relaxation_and_ground_state": ["The learned potential PET-MAD, first guess at the structure, which DFT may not use (16 atoms): 19 s on 4 vCPUs (AMD EPYC).", "r²SCAN single point, 2 runs (16 atoms, 50 k-points, spin-polarised): 18 to 20 s each on 4 vCPUs (Intel Xeon).", "r²SCAN single point, 3 runs (16 atoms, 240 k-points): 9 to 12 s each on 16 vCPUs (Intel Xeon), summing to 33 s.", "r²SCAN relaxation, 2 runs (16 atoms, 6 steps): 9 s (50 k-points) and 21 s (96 k-points) on 16 vCPUs (Intel Xeon).", "r²SCAN single point with band energies, 2 runs (16 atoms, 128 k-points): 8 s (bands at 36 k-points) and 11 s (bands at 202 k-points) on 16 vCPUs.", "r²SCAN single point with band energies (16 atoms, 128 k-points, bands at 15 k-points): 17 s on 4 vCPUs (Intel Xeon).", "Together these used 27 vCPU-minutes."]}}